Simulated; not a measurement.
{"series": "Monolayers with Zn on the site of a cation beside a vacancy on the site of an anion", "what_changes": "the host", "about": "These values are gathered from the members' own records, and the series may have further members that aren't given here. A pair of members is compared in the methods that have both. The methods disagree on it if two put it in opposite orders, each by more than any stated margin, and it's otherwise too close to tell if one is within that margin. Signs are counted likewise. A percentage is null where the mean size is within the margin. Agreement between methods doesn't show that they're right.", "quantities": [{"quantity": "the neutral defect's formation energy, with every element from its own phase, in eV", "methods_and_checks": ["Plane-wave DFT, of single defects or pairs in free-standing monolayers, in cells of 72 to 252 sites at Γ, with no spin–orbit coupling. Each charge's lowest shape and spin was searched for, and charged cells are corrected to a lone defect. HSE06, r²SCAN+rVV10 and rev-vdW-DF2 are relaxed on their own lattices. The screened hybrid, whose exact exchange follows the sheet's screening, is a single point on HSE06's structure. X_Y is X on a site of Y, v a vacancy, ad an adatom and i an interstitial. The levels missed their lab check, by about 15% of the gap against 12 that were measured on substrates, and ordered those no better than chance. HSE06's type of doping was right in 24 of 26 cases. No formation energy was checked against a measurement."], "members": [{"member": "Zn_Mo–v_S in MoS₂", "HSE06": 6.99, "r²SCAN+rVV10": 6.68, "rev-vdW-DF2": 6.7}, {"member": "Zn_W–v_S in WS₂", "HSE06": 7.09, "r²SCAN+rVV10": 6.76, "rev-vdW-DF2": 6.74}, {"member": "Zn_W–v_Se in WSe₂", "HSE06": 5.93, "r²SCAN+rVV10": 5.61, "rev-vdW-DF2": 5.53}, {"member": "Zn_Mo–v_Se in MoSe₂", "HSE06": 6.01, "r²SCAN+rVV10": 5.76, "rev-vdW-DF2": 5.7}, {"member": "Zn_Mo–v_Te in MoTe₂", "HSE06": 4.14, "r²SCAN+rVV10": 4.02, "rev-vdW-DF2": 4.0}, {"member": "Zn_B–v_N in h-BN", "HSE06": 8.26, "r²SCAN+rVV10": 8.08, "rev-vdW-DF2": 7.76}, {"member": "Zn_In–v_Se in InSe", "HSE06": 2.84, "r²SCAN+rVV10": 2.95, "rev-vdW-DF2": 2.37}, {"member": "Zn_Sn–v_S in SnS₂", "HSE06": 1.06, "r²SCAN+rVV10": 1.48, "rev-vdW-DF2": 1.23}, {"member": "Zn_Sn–v_Se in SnSe₂", "HSE06": 0.82, "r²SCAN+rVV10": 1.22, "rev-vdW-DF2": 0.95}, {"member": "Zn_Ga–v_Se in GaSe", "HSE06": 3.32, "r²SCAN+rVV10": 3.35, "rev-vdW-DF2": 2.85}, {"member": "Zn_Ga–v_S in GaS", "HSE06": 3.45, "r²SCAN+rVV10": 3.53, "rev-vdW-DF2": 3.08}], "agreement": {"margin": 0.1, "all methods": {"on_each_member's_sign": {"agree": 11, "disagree": 0}, "on_each_pair's_order": {"agree": 53, "disagree": 0, "too_close_to_tell": 2}}, "r²SCAN+rVV10 against HSE06": {"on_each_member's_sign": {"agree": 11, "disagree": 0}, "on_each_pair's_order": {"agree": 53, "disagree": 0, "too_close_to_tell": 2}, "mean_difference": -0.0427, "mean_absolute_difference_as_percent_of_the_mean_size": 5.1, "mean_absolute_difference_in_changes_between_members_as_percent_of_their_mean_size": 10.7}, "rev-vdW-DF2 against HSE06": {"on_each_member's_sign": {"agree": 11, "disagree": 0}, "on_each_pair's_order": {"agree": 53, "disagree": 0, "too_close_to_tell": 2}, "mean_difference": -0.273, "mean_absolute_difference_as_percent_of_the_mean_size": 7.2, "mean_absolute_difference_in_changes_between_members_as_percent_of_their_mean_size": 8.6}}}, {"quantity": "the (+1/0) level, in eV above the middle of each method's own gap", "methods_and_checks": ["Plane-wave DFT, of single defects or pairs in free-standing monolayers, in cells of 72 to 252 sites at Γ, with no spin–orbit coupling. Each charge's lowest shape and spin was searched for, and charged cells are corrected to a lone defect. HSE06, r²SCAN+rVV10 and rev-vdW-DF2 are relaxed on their own lattices. The screened hybrid, whose exact exchange follows the sheet's screening, is a single point on HSE06's structure. X_Y is X on a site of Y, v a vacancy, ad an adatom and i an interstitial. The levels missed their lab check, by about 15% of the gap against 12 that were measured on substrates, and ordered those no better than chance. HSE06's type of doping was right in 24 of 26 cases. No formation energy was checked against a measurement."], "members": [{"member": "Zn_Mo–v_S in MoS₂", "note": "HSE06's gap is 2.22 eV.", "HSE06": -0.77, "screened hybrid": -0.79, "r²SCAN+rVV10": -0.83, "rev-vdW-DF2": -0.78}, {"member": "Zn_W–v_S in WS₂", "note": "HSE06's gap is 2.36 eV.", "HSE06": -0.98, "screened hybrid": -0.96, "r²SCAN+rVV10": -0.92, "rev-vdW-DF2": -0.89}, {"member": "Zn_W–v_Se in WSe₂", "note": "HSE06's gap is 2.08 eV.", "HSE06": -0.83, "screened hybrid": -0.82, "r²SCAN+rVV10": -0.79, "rev-vdW-DF2": -0.75}, {"member": "Zn_Mo–v_Se in MoSe₂", "note": "HSE06's gap is 1.98 eV.", "HSE06": -0.71, "screened hybrid": -0.7, "r²SCAN+rVV10": -0.72, "rev-vdW-DF2": -0.73}, {"member": "Zn_Mo–v_Te in MoTe₂", "note": "HSE06's gap is 1.57 eV.", "HSE06": -0.5, "screened hybrid": -0.44, "r²SCAN+rVV10": -0.46, "rev-vdW-DF2": -0.39}, {"member": "Zn_B–v_N in h-BN", "note": "HSE06's gap is 5.67 eV.", "HSE06": -3.32, "screened hybrid": -3.36}, {"member": "Zn_In–v_Se in InSe", "note": "HSE06's gap is 2.27 eV.", "HSE06": -0.18, "screened hybrid": -0.25, "r²SCAN+rVV10": -0.45, "rev-vdW-DF2": -0.26}, {"member": "Zn_Sn–v_S in SnS₂", "note": "HSE06's gap is 2.52 eV. At the charge +1, r²SCAN+rVV10 has another shape or spin than HSE06, and rev-vdW-DF2 starts from that. In HSE06 the charge +1 is never the lowest (negative U).", "HSE06": -0.92, "screened hybrid": -0.91, "r²SCAN+rVV10": -0.83, "rev-vdW-DF2": -0.68}, {"member": "Zn_Sn–v_Se in SnSe₂", "note": "HSE06's gap is 1.52 eV. At the charge +1, r²SCAN+rVV10 has another shape or spin than HSE06, and rev-vdW-DF2 starts from that. In HSE06 the charge +1 is never the lowest (negative U).", "HSE06": -0.58, "screened hybrid": -0.59, "r²SCAN+rVV10": -0.52, "rev-vdW-DF2": -0.39}, {"member": "Zn_Ga–v_Se in GaSe", "note": "HSE06's gap is 2.85 eV.", "HSE06": -0.45, "screened hybrid": -0.52, "r²SCAN+rVV10": -0.73, "rev-vdW-DF2": -0.46}, {"member": "Zn_Ga–v_S in GaS", "note": "HSE06's gap is 3.24 eV.", "HSE06": -0.61, "screened hybrid": -0.68, "r²SCAN+rVV10": -0.85, "rev-vdW-DF2": -0.75}], "agreement": {"margin": 0.1, "all methods": {"on_each_member's_sign": {"agree": 11, "disagree": 0}, "on_each_pair's_order": {"agree": 32, "disagree": 1, "too_close_to_tell": 22}}, "screened hybrid against HSE06": {"on_each_member's_sign": {"agree": 11, "disagree": 0}, "on_each_pair's_order": {"agree": 46, "disagree": 0, "too_close_to_tell": 9}, "mean_difference": -0.0155, "mean_absolute_difference_as_percent_of_the_mean_size": 4.0, "mean_absolute_difference_in_changes_between_members_as_percent_of_their_mean_size": 7.0}, "r²SCAN+rVV10 against HSE06": {"on_each_member's_sign": {"agree": 10, "disagree": 0}, "on_each_pair's_order": {"agree": 23, "disagree": 1, "too_close_to_tell": 21}, "mean_difference": -0.057, "mean_absolute_difference_as_percent_of_the_mean_size": 17.6, "mean_absolute_difference_in_changes_between_members_as_percent_of_their_mean_size": 58.5}, "rev-vdW-DF2 against HSE06": {"on_each_member's_sign": {"agree": 10, "disagree": 0}, "on_each_pair's_order": {"agree": 30, "disagree": 0, "too_close_to_tell": 15}, "mean_difference": 0.045, "mean_absolute_difference_as_percent_of_the_mean_size": 14.9, "mean_absolute_difference_in_changes_between_members_as_percent_of_their_mean_size": 49.6}}}, {"quantity": "the (0/-1) level, in eV above the middle of each method's own gap", "methods_and_checks": ["Plane-wave DFT, of single defects or pairs in free-standing monolayers, in cells of 72 to 252 sites at Γ, with no spin–orbit coupling. Each charge's lowest shape and spin was searched for, and charged cells are corrected to a lone defect. HSE06, r²SCAN+rVV10 and rev-vdW-DF2 are relaxed on their own lattices. The screened hybrid, whose exact exchange follows the sheet's screening, is a single point on HSE06's structure. X_Y is X on a site of Y, v a vacancy, ad an adatom and i an interstitial. The levels missed their lab check, by about 15% of the gap against 12 that were measured on substrates, and ordered those no better than chance. HSE06's type of doping was right in 24 of 26 cases. No formation energy was checked against a measurement."], "members": [{"member": "Zn_Mo–v_S in MoS₂", "note": "HSE06's gap is 2.22 eV.", "HSE06": 0.15, "screened hybrid": 0.2, "r²SCAN+rVV10": 0.19, "rev-vdW-DF2": 0.16}, {"member": "Zn_W–v_S in WS₂", "note": "HSE06's gap is 2.36 eV.", "HSE06": 0.13, "screened hybrid": 0.15, "r²SCAN+rVV10": 0.18, "rev-vdW-DF2": 0.13}, {"member": "Zn_W–v_Se in WSe₂", "note": "HSE06's gap is 2.08 eV.", "HSE06": 0.05, "screened hybrid": 0.07, "r²SCAN+rVV10": 0.08, "rev-vdW-DF2": 0.04}, {"member": "Zn_Mo–v_Se in MoSe₂", "note": "HSE06's gap is 1.98 eV.", "HSE06": 0.07, "screened hybrid": 0.13, "r²SCAN+rVV10": 0.16, "rev-vdW-DF2": 0.11}, {"member": "Zn_Mo–v_Te in MoTe₂", "note": "HSE06's gap is 1.57 eV. At the charge -1, r²SCAN+rVV10 has another shape or spin than HSE06, and rev-vdW-DF2 starts from that.", "HSE06": 0.03, "screened hybrid": 0.1, "r²SCAN+rVV10": 0.06, "rev-vdW-DF2": 0.28}, {"member": "Zn_B–v_N in h-BN", "note": "HSE06's gap is 5.67 eV.", "HSE06": 1.99, "screened hybrid": 2.16, "r²SCAN+rVV10": 1.62, "rev-vdW-DF2": 1.8}, {"member": "Zn_In–v_Se in InSe", "note": "HSE06's gap is 2.27 eV.", "HSE06": 0.13, "screened hybrid": 0.13, "r²SCAN+rVV10": 0.01, "rev-vdW-DF2": 0.17}, {"member": "Zn_Sn–v_S in SnS₂", "note": "HSE06's gap is 2.52 eV.", "HSE06": 1.36, "screened hybrid": 1.31, "r²SCAN+rVV10": 1.2}, {"member": "Zn_Sn–v_Se in SnSe₂", "note": "No such level was found in or near the gap."}, {"member": "Zn_Ga–v_Se in GaSe", "note": "HSE06's gap is 2.85 eV.", "HSE06": -0.17, "screened hybrid": -0.16, "r²SCAN+rVV10": -0.31, "rev-vdW-DF2": -0.07}, {"member": "Zn_Ga–v_S in GaS", "note": "HSE06's gap is 3.24 eV.", "HSE06": -0.13, "screened hybrid": -0.12, "r²SCAN+rVV10": -0.24, "rev-vdW-DF2": -0.19}], "agreement": {"margin": 0.1, "all methods": {"on_each_member's_sign": {"agree": 5, "disagree": 0, "too_close_to_tell": 5}, "on_each_pair's_order": {"agree": 29, "disagree": 2, "too_close_to_tell": 14}}, "screened hybrid against HSE06": {"on_each_member's_sign": {"agree": 7, "disagree": 0, "too_close_to_tell": 3}, "on_each_pair's_order": {"agree": 29, "disagree": 0, "too_close_to_tell": 16}, "mean_difference": 0.036, "mean_absolute_difference_as_percent_of_the_mean_size": 10.9, "mean_absolute_difference_in_changes_between_members_as_percent_of_their_mean_size": 9.2}, "r²SCAN+rVV10 against HSE06": {"on_each_member's_sign": {"agree": 6, "disagree": 0, "too_close_to_tell": 4}, "on_each_pair's_order": {"agree": 30, "disagree": 0, "too_close_to_tell": 15}, "mean_difference": -0.066, "mean_absolute_difference_as_percent_of_the_mean_size": 27.1, "mean_absolute_difference_in_changes_between_members_as_percent_of_their_mean_size": 23.1}, "rev-vdW-DF2 against HSE06": {"on_each_member's_sign": {"agree": 5, "disagree": 0, "too_close_to_tell": 4}, "on_each_pair's_order": {"agree": 20, "disagree": 1, "too_close_to_tell": 15}, "mean_difference": 0.02, "mean_absolute_difference_as_percent_of_the_mean_size": 24.6, "mean_absolute_difference_in_changes_between_members_as_percent_of_their_mean_size": 24.4}}}]}